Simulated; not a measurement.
{"material": "amorphous Si₀.₆Mg₀.₄O₁.₆ on 4H-SiC", "family": "amorphous insulators on GaN and silicon carbide", "design": {"channel": "4H-SiC", "host": "Si", "guest": "Mg", "share": 0.4, "nitrogen": 0}, "what": "one periodic stack of amorphous Si₀.₆Mg₀.₄O₁.₆ and 4H-SiC(0001), with two interfaces", "formula": "Mg17C120H24O81Si146", "method": "Quenched from the melt with the learned potential PET-MAD, and partly relaxed in r²SCAN with the channel's inner planes held. The barriers use this stack's line-up, HSE06 edges for the channel, and dielectric-dependent PBE0 edges for the vibrating glass. The channel is two mirrored halves, whose backs are capped with hydrogen and face each other across a gap.", "check_against_measurements": {"summary": "Barriers for holes were compared with 18 photoemission values from three groups, mostly of simple oxides on GaN. A change of insulator within one group's values was 0.63 eV off, against 1.03 eV for predicting no change, but among the metal oxides alone it was hardly better than predicting no change. Barriers for electrons failed the same check (1.6 eV off, no better than no change), and oxynitrides, the interface's own dipole and the other properties are unchecked.", "properties": {"barrier for holes": {"bar": "missed, with an error in a change of 0.63 eV, where 0.5 was allowed and predicting no change gives 1.03", "least_change_taken_as_resolved": "0.65 eV"}}, "failed": {"barrier for electrons": "an error in a change of 1.63 eV, against a bar of 0.50 and 1.60 for predicting no change"}}, "known_limit": "Against 12 measured cases on GaN and SiC, ten of this method's conduction edges were within about 0.8 eV, as often high as low. MgO's was about 3 eV too low, and that of an oxide of Al and Ti 1.5 eV too high. So a change in the barrier for electrons between insulators was no better than predicting none.", "caveats": ["By our own rule, a cell is partly crystallised if its cations' strongest Bragg peak is over half a perfect crystal's. Glassy ones have 0.15 to 0.4 of it, and some lie between.", "The hybrid's gaps of these glasses can miss those of real films by about 2 eV either way. Silica's is 9.9 eV against a measured 8.9 (Afanas'ev and Stesmans, 2000), and MgO's barriers on GaN are 2.3 eV for holes and 0.1 for electrons, against a measured 1.2 and 2.8 (Supardan and colleagues, 2019)."], "against_photoemission": "This very pair wasn't compared. In the check's SiO₂ on 4H-SiC, the insulator's conduction edge over the channel's valence edge is 0.13 eV above one group's measured value, and the barrier for holes is 0.88 eV above one group's measured value. This design may miss by another amount.", "quench_ps": 13.8, "partly_crystallised": false, "strongest_bragg_peak_of_the_cations": 0.177, "barriers_ev": {"electrons": 1.806, "holes": 3.06}, "r2scan_gap_at_one_k_point_ev": 2.255, "largest_force_left_ev_angstrom": 0.127, "structure_from_learned_potential": {"lattice_angstrom": [[9.228, 5.328, 0.0], [-9.228, 5.328, 0.0], [0.0, 0.0, 46.115]], "sites_fractional": [["Si", 0.0046, 0.5046, 0.5943], ["Si", 0.1614, 0.8278, 0.5931], ["Si", 0.01, 0.0052, 0.5955], ["Si", 0.1686, 0.3347, 0.5942], ["Si", 0.3295, 0.6624, 0.5946], ["Si", 0.3353, 0.1688, 0.5931], ["Si", 0.5039, 0.503, 0.5961], ["Si", 0.6673, 0.8449, 0.5958], ["Si", 0.497, 0.9976, 0.5923], ["Si", 0.6715, 0.3291, 0.5954], ["Si", 0.8309, 0.6708, 0.5948], ["Si", 0.8428, 0.1757, 0.5932], ["C", 0.168, 0.6665, 0.5791], ["C", 0.3317, 0.9997, 0.5803], ["C", 0.169, 0.1678, 0.5801], ["C", 0.3382, 0.5004, 0.5812], ["C", 0.4992, 0.8321, 0.5806], ["C", 0.5058, 0.3361, 0.5823], ["C", 0.6663, 0.6736, 0.5823], ["C", 0.8402, 0.0043, 0.5825], ["C", 0.6683, 0.1644, 0.5803], ["C", 0.8333, 0.5029, 0.5821], ["C", 0.997, 0.8346, 0.5809], ["C", 0.0044, 0.3391, 0.5794], ["Si", 0.1668, 0.666, 0.5392], ["Si", 0.3329, 0.9997, 0.5394], ["Si", 0.1665, 0.1665, 0.5395], ["Si", 0.3344, 0.5001, 0.5401], ["Si", 0.4997, 0.8324, 0.5396], ["Si", 0.5013, 0.3342, 0.5402], ["Si", 0.6661, 0.6682, 0.5403], ["Si", 0.8349, 0.0004, 0.5402], ["Si", 0.667, 0.1665, 0.5394], ["Si", 0.8333, 0.5006, 0.5402], ["Si", 0.9991, 0.8335, 0.5397], ["Si", 0.001, 0.3347, 0.5393], ["C", 0.1667, 0.5, 0.5261], ["C", 0.3333, 0.8333, 0.5261], ["C", 0.1667, 1.0, 0.5261], ["C", 0.3333, 0.3333, 0.5261], ["C", 0.5, 0.6667, 0.5261], ["C", 0.5, 0.1667, 0.5261], ["C", 0.6667, 0.5, 0.5261], ["C", 0.8333, 0.8333, 0.5261], ["C", 0.6667, 1.0, 0.5261], ["C", 0.8333, 0.3333, 0.5261], ["C", 0.0, 0.6667, 0.5261], ["C", 0.0, 0.1667, 0.5261], ["Si", 0.1667, 0.5, 0.4851], ["Si", 0.3333, 0.8333, 0.4851], ["Si", 0.1667, 1.0, 0.4851], ["Si", 0.3333, 0.3333, 0.4851], ["Si", 0.5, 0.6667, 0.4851], ["Si", 0.5, 0.1667, 0.4851], ["Si", 0.6667, 0.5, 0.4851], ["Si", 0.8333, 0.8333, 0.4851], ["Si", 0.6667, 1.0, 0.4851], ["Si", 0.8333, 0.3333, 0.4851], ["Si", 0.0, 0.6667, 0.4851], ["Si", 0.0, 0.1667, 0.4851], ["C", 0.1667, 0.6667, 0.4714], ["C", 0.3333, 0.0, 0.4714], ["C", 0.1667, 0.1667, 0.4714], ["C", 0.3333, 0.5, 0.4714], ["C", 0.5, 0.8333, 0.4714], ["C", 0.5, 0.3333, 0.4714], ["C", 0.6667, 0.6667, 0.4714], ["C", 0.8333, 0.0, 0.4714], ["C", 0.6667, 0.1667, 0.4714], ["C", 0.8333, 0.5, 0.4714], ["C", 0.0, 0.8333, 0.4714], ["C", 0.0, 0.3333, 0.4714], ["Si", 0.1667, 0.6667, 0.4304], ["Si", 0.3333, 0.0, 0.4304], ["Si", 0.1667, 0.1667, 0.4304], ["Si", 0.3333, 0.5, 0.4304], ["Si", 0.5, 0.8333, 0.4304], ["Si", 0.5, 0.3333, 0.4304], ["Si", 0.6667, 0.6667, 0.4304], ["Si", 0.8333, 0.0, 0.4304], ["Si", 0.6667, 0.1667, 0.4304], ["Si", 0.8333, 0.5, 0.4304], ["Si", 0.0, 0.8333, 0.4304], ["Si", 0.0, 0.3333, 0.4304], ["C", 1.0, 0.5, 0.4169], ["C", 0.1667, 0.8333, 0.4169], ["C", 0.0, 0.0, 0.4169], ["C", 0.1667, 0.3333, 0.4169], ["C", 0.3333, 0.6667, 0.4169], ["C", 0.3333, 0.1667, 0.4169], ["C", 0.5, 0.5, 0.4169], ["C", 0.6667, 0.8333, 0.4169], ["C", 0.5, 1.0, 0.4169], ["C", 0.6667, 0.3333, 0.4169], ["C", 0.8333, 0.6667, 0.4169], ["C", 0.8333, 0.1667, 0.4169], ["Si", 1.0, 0.5, 0.3759], ["Si", 0.1667, 0.8333, 0.3759], ["Si", 0.0, 0.0, 0.3759], ["Si", 0.1667, 0.3333, 0.3759], ["Si", 0.3333, 0.6667, 0.3759], ["Si", 0.3333, 0.1667, 0.3759], ["Si", 0.5, 0.5, 0.3759], ["Si", 0.6667, 0.8333, 0.3759], ["Si", 0.5, 1.0, 0.3759], ["Si", 0.6667, 0.3333, 0.3759], ["Si", 0.8333, 0.6667, 0.3759], ["Si", 0.8333, 0.1667, 0.3759], ["C", 0.1667, 0.6667, 0.3622], ["C", 0.3333, 0.0, 0.3622], ["C", 0.1667, 0.1667, 0.3622], ["C", 0.3333, 0.5, 0.3622], ["C", 0.5, 0.8333, 0.3622], ["C", 0.5, 0.3333, 0.3622], ["C", 0.6667, 0.6667, 0.3622], ["C", 0.8333, 0.0, 0.3622], ["C", 0.6667, 0.1667, 0.3622], ["C", 0.8333, 0.5, 0.3622], ["C", 0.0, 0.8333, 0.3622], ["C", 0.0, 0.3333, 0.3622], ["H", 0.1667, 0.6667, 0.339], ["H", 0.3333, 0.0, 0.339], ["H", 0.1667, 0.1667, 0.339], ["H", 0.3333, 0.5, 0.339], ["H", 0.5, 0.8333, 0.339], ["H", 0.5, 0.3333, 0.339], ["H", 0.6667, 0.6667, 0.339], ["H", 0.8333, 0.0, 0.339], ["H", 0.6667, 0.1667, 0.339], ["H", 0.8333, 0.5, 0.339], ["H", 0.0, 0.8333, 0.339], ["H", 0.0, 0.3333, 0.339], ["Si", 0.9949, 0.4985, 0.9992], ["Si", 0.1635, 0.8348, 0.0004], ["Si", 0.9972, 0.0004, 0.0009], ["Si", 0.1635, 0.3363, 0.9981], ["Si", 0.3323, 0.6709, 0.9983], ["Si", 0.3229, 0.1617, 0.9997], ["Si", 0.4965, 0.5004, 0.0069], ["Si", 0.6648, 0.8369, 0.9986], ["Si", 0.4972, 0.0044, 0.9998], ["Si", 0.6684, 0.3355, 0.0001], ["Si", 0.834, 0.666, 0.001], ["Si", 0.8366, 0.1698, 0.9962], ["C", 0.164, 0.6665, 0.0122], ["C", 0.3303, 0.0008, 0.0144], ["C", 0.1634, 0.1694, 0.0139], ["C", 0.3323, 0.504, 0.0134], ["C", 0.4986, 0.8359, 0.0127], ["C", 0.4957, 0.3309, 0.012], ["C", 0.6656, 0.6683, 0.0129], ["C", 0.8306, 0.0008, 0.0127], ["C", 0.6674, 0.1685, 0.0125], ["C", 0.8318, 0.5003, 0.015], ["C", 0.997, 0.833, 0.0146], ["C", 0.998, 0.3352, 0.013], ["Si", 0.1661, 0.6665, 0.054], ["Si", 0.3325, 0.9998, 0.0548], ["Si", 0.1655, 0.1669, 0.0545], ["Si", 0.3324, 0.5008, 0.055], ["Si", 0.4998, 0.8342, 0.054], ["Si", 0.4989, 0.3318, 0.0549], ["Si", 0.6672, 0.6679, 0.0551], ["Si", 0.8328, 0.001, 0.0539], ["Si", 0.6678, 0.1671, 0.0538], ["Si", 0.8339, 0.4997, 0.055], ["Si", 0.9998, 0.8332, 0.055], ["Si", 0.9988, 0.333, 0.0538], ["C", 0.1667, 0.5, 0.0681], ["C", 0.3333, 0.8333, 0.0681], ["C", 0.1667, 1.0, 0.0681], ["C", 0.3333, 0.3333, 0.0681], ["C", 0.5, 0.6667, 0.0681], ["C", 0.5, 0.1667, 0.0681], ["C", 0.6667, 0.5, 0.0681], ["C", 0.8333, 0.8333, 0.0681], ["C", 0.6667, 1.0, 0.0681], ["C", 0.8333, 0.3333, 0.0681], ["C", 0.0, 0.6667, 0.0681], ["C", 0.0, 0.1667, 0.0681], ["Si", 0.1667, 0.5, 0.1092], ["Si", 0.3333, 0.8333, 0.1092], ["Si", 0.1667, 1.0, 0.1092], ["Si", 0.3333, 0.3333, 0.1092], ["Si", 0.5, 0.6667, 0.1092], ["Si", 0.5, 0.1667, 0.1092], ["Si", 0.6667, 0.5, 0.1092], ["Si", 0.8333, 0.8333, 0.1092], ["Si", 0.6667, 1.0, 0.1092], ["Si", 0.8333, 0.3333, 0.1092], ["Si", 0.0, 0.6667, 0.1092], ["Si", 0.0, 0.1667, 0.1092], ["C", 0.1667, 0.6667, 0.1229], ["C", 0.3333, 0.0, 0.1229], ["C", 0.1667, 0.1667, 0.1229], ["C", 0.3333, 0.5, 0.1229], ["C", 0.5, 0.8333, 0.1229], ["C", 0.5, 0.3333, 0.1229], ["C", 0.6667, 0.6667, 0.1229], ["C", 0.8333, 0.0, 0.1229], ["C", 0.6667, 0.1667, 0.1229], ["C", 0.8333, 0.5, 0.1229], ["C", 0.0, 0.8333, 0.1229], ["C", 0.0, 0.3333, 0.1229], ["Si", 0.1667, 0.6667, 0.1638], ["Si", 0.3333, 0.0, 0.1638], ["Si", 0.1667, 0.1667, 0.1638], ["Si", 0.3333, 0.5, 0.1638], ["Si", 0.5, 0.8333, 0.1638], ["Si", 0.5, 0.3333, 0.1638], ["Si", 0.6667, 0.6667, 0.1638], ["Si", 0.8333, 0.0, 0.1638], ["Si", 0.6667, 0.1667, 0.1638], ["Si", 0.8333, 0.5, 0.1638], ["Si", 0.0, 0.8333, 0.1638], ["Si", 0.0, 0.3333, 0.1638], ["C", 1.0, 0.5, 0.1773], ["C", 0.1667, 0.8333, 0.1773], ["C", 0.0, 0.0, 0.1773], ["C", 0.1667, 0.3333, 0.1773], ["C", 0.3333, 0.6667, 0.1773], ["C", 0.3333, 0.1667, 0.1773], ["C", 0.5, 0.5, 0.1773], ["C", 0.6667, 0.8333, 0.1773], ["C", 0.5, 1.0, 0.1773], ["C", 0.6667, 0.3333, 0.1773], ["C", 0.8333, 0.6667, 0.1773], ["C", 0.8333, 0.1667, 0.1773], ["Si", 1.0, 0.5, 0.2184], ["Si", 0.1667, 0.8333, 0.2184], ["Si", 0.0, 0.0, 0.2184], ["Si", 0.1667, 0.3333, 0.2184], ["Si", 0.3333, 0.6667, 0.2184], ["Si", 0.3333, 0.1667, 0.2184], ["Si", 0.5, 0.5, 0.2184], ["Si", 0.6667, 0.8333, 0.2184], ["Si", 0.5, 1.0, 0.2184], ["Si", 0.6667, 0.3333, 0.2184], ["Si", 0.8333, 0.6667, 0.2184], ["Si", 0.8333, 0.1667, 0.2184], ["C", 0.1667, 0.6667, 0.2321], ["C", 0.3333, 0.0, 0.2321], ["C", 0.1667, 0.1667, 0.2321], ["C", 0.3333, 0.5, 0.2321], ["C", 0.5, 0.8333, 0.2321], ["C", 0.5, 0.3333, 0.2321], ["C", 0.6667, 0.6667, 0.2321], ["C", 0.8333, 0.0, 0.2321], ["C", 0.6667, 0.1667, 0.2321], ["C", 0.8333, 0.5, 0.2321], ["C", 0.0, 0.8333, 0.2321], ["C", 0.0, 0.3333, 0.2321], ["H", 0.1667, 0.6667, 0.2553], ["H", 0.3333, 0.0, 0.2553], ["H", 0.1667, 0.1667, 0.2553], ["H", 0.3333, 0.5, 0.2553], ["H", 0.5, 0.8333, 0.2553], ["H", 0.5, 0.3333, 0.2553], ["H", 0.6667, 0.6667, 0.2553], ["H", 0.8333, 0.0, 0.2553], ["H", 0.6667, 0.1667, 0.2553], ["H", 0.8333, 0.5, 0.2553], ["H", 0.0, 0.8333, 0.2553], ["H", 0.0, 0.3333, 0.2553], ["O", 0.1405, 0.8103, 0.6271], ["Si", 0.2047, 0.3008, 0.7029], ["O", 0.5076, 0.1734, 0.8101], ["O", 0.9272, 0.1244, 0.8047], ["O", 0.8503, 0.1742, 0.9619], ["Si", 0.9022, 0.3369, 0.8639], ["Mg", 0.4389, 0.7397, 0.7601], ["O", 0.7538, 0.2318, 0.8439], ["O", 0.8024, 0.5114, 0.9175], ["O", 0.6641, 0.8279, 0.9636], ["Mg", 0.6115, 0.0472, 0.7695], ["Si", 0.0338, 0.7417, 0.7967], ["Si", 0.1435, 0.1223, 0.8987], ["O", 0.0698, 0.6125, 0.7996], ["O", 0.1934, 0.902, 0.7227], ["Mg", 0.8731, 0.88, 0.6618], ["Mg", 0.7421, 0.3827, 0.7045], ["O", 0.6717, 0.8817, 0.6325], ["Mg", 0.0858, 0.3735, 0.9292], ["O", 0.426, 0.9294, 0.7547], ["Si", 0.3323, 0.6863, 0.9276], ["O", 0.2369, 0.9854, 0.6699], ["O", 0.7499, 0.2268, 0.7888], ["O", 0.313, 0.6545, 0.6295], ["O", 0.3694, 0.0681, 0.863], ["O", 0.0065, 0.5055, 0.6294], ["O", 0.9695, 0.7899, 0.6822], ["O", 0.227, 0.685, 0.7421], ["O", 0.3822, 0.5472, 0.7729], ["O", 0.8089, 0.9368, 0.7061], ["Si", 0.6842, 0.2772, 0.8173], ["O", 0.9677, 0.4986, 0.9633], ["O", 0.3288, 0.1694, 0.6285], ["O", 0.8933, 0.2737, 0.8956], ["O", 0.1767, 0.361, 0.9646], ["O", 0.3493, 0.8456, 0.9204], ["O", 0.4916, 0.7031, 0.9187], ["Si", 0.7563, 0.4923, 0.8835], ["O", 0.6181, 0.6448, 0.8053], ["Mg", 0.8508, 0.112, 0.9211], ["Mg", 0.0398, 0.5293, 0.7586], ["O", 0.6094, 0.8713, 0.7886], ["O", 0.0037, 0.8038, 0.8261], ["O", 0.6772, 0.0986, 0.668], ["Mg", 0.0773, 0.1901, 0.8347], ["O", 0.4866, 0.0146, 0.9652], ["Si", 0.2554, 0.8506, 0.7493], ["O", 0.9294, 0.9525, 0.7574], ["O", 0.3662, 0.1967, 0.7667], ["O", 0.8712, 0.3684, 0.6759], ["Si", 0.6668, 0.5828, 0.6543], ["Si", 0.4579, 0.3015, 0.7403], ["O", 0.1937, 0.2004, 0.6754], ["Mg", 0.7762, 0.6256, 0.8283], ["Si", 0.6777, 0.762, 0.7102], ["Si", 0.375, 0.2065, 0.8024], ["O", 0.8871, 0.483, 0.8666], ["O", 0.4065, 0.693, 0.8273], ["Mg", 0.1891, 0.5516, 0.8236], ["O", 0.7638, 0.6374, 0.8704], ["Mg", 0.3272, 0.6719, 0.7017], ["O", 0.0538, 0.043, 0.8678], ["O", 0.5292, 0.5131, 0.6324], ["Mg", 0.8332, 0.9212, 0.7944], ["Si", 0.7795, 0.2539, 0.651], ["O", 0.852, 0.506, 0.7394], ["Mg", 0.1791, 0.9763, 0.8467], ["Si", 0.4427, 0.1953, 0.8861], ["Si", 0.2, 0.095, 0.6517], ["Si", 0.9004, 0.2198, 0.7812], ["Si", 0.8234, 0.5037, 0.9512], ["O", 0.0626, 0.1886, 0.9156], ["O", 0.6822, 0.3608, 0.9649], ["O", 0.334, 0.6775, 0.9636], ["Si", 0.4909, 0.5083, 0.7874], ["O", 0.315, 0.2385, 0.8928], ["O", 0.8697, 0.6823, 0.7803], ["O", 0.1603, 0.7089, 0.6817], ["O", 0.4247, 0.3753, 0.8096], ["O", 0.8199, 0.1176, 0.7507], ["O", 0.8306, 0.6481, 0.9657], ["Mg", 0.8282, 0.8484, 0.8733], ["O", 0.2968, 0.1366, 0.9647], ["O", 0.7277, 0.4404, 0.8144], ["O", 0.8143, 0.6769, 0.6319], ["O", 0.0103, 0.9914, 0.9658], ["O", 0.8558, 0.1949, 0.6283], ["O", 0.458, 0.8329, 0.6739], ["O", 0.5849, 0.4675, 0.7612], ["O", 0.526, 0.7343, 0.7223], ["O", 0.2003, 0.5576, 0.9124], ["O", 0.141, 0.9877, 0.9172], ["O", 0.0389, 0.3665, 0.7736], ["Si", 0.5731, 0.7704, 0.8187], ["O", 0.6705, 0.7128, 0.6754], ["Mg", 0.1553, 0.4723, 0.651], ["O", 0.7873, 0.8926, 0.9109], ["Si", 0.7716, 0.5863, 0.7527], ["O", 0.1656, 0.3303, 0.6284], ["O", 0.7161, 0.4968, 0.6744], ["O", 0.2182, 0.1213, 0.8171], ["O", 0.1658, 0.8611, 0.777], ["O", 0.686, 0.3081, 0.6306], ["Si", 0.4832, 0.0005, 0.9302], ["Mg", 0.2954, 0.8141, 0.6484], ["Mg", 0.9458, 0.5995, 0.6596], ["O", 0.4839, 0.9774, 0.6281], ["O", 0.1579, 0.8525, 0.9651], ["O", 0.4851, 0.1365, 0.9154], ["O", 0.6282, 0.9891, 0.9232], ["O", 0.0502, 0.3679, 0.845], ["O", 0.3511, 0.3368, 0.7215], ["Si", 0.6412, 0.8406, 0.9288], ["O", 0.5635, 0.2652, 0.7239], ["O", 0.7443, 0.6825, 0.7295], ["Si", 0.1342, 0.8446, 0.6905], ["O", 0.5948, 0.349, 0.8787], ["Si", 0.1516, 0.9919, 0.9518], ["Si", 0.5789, 0.943, 0.6524], ["Si", 0.9124, 0.0482, 0.7336], ["O", 0.7249, 0.8533, 0.8369], ["O", 0.0359, 0.0116, 0.6333], ["O", 0.2186, 0.4533, 0.6921], ["O", 0.0546, 0.1886, 0.7202]]}, "structure_after_r2scan": {"lattice_angstrom": [[9.228, 5.328, 0.0], [-9.228, 5.328, 0.0], [0.0, 0.0, 46.115]], "sites_fractional": [["Si", 0.0041, 0.5013, 0.5944], ["Si", 0.1612, 0.8248, 0.5932], ["Si", 0.0101, 0.0025, 0.5952], ["Si", 0.1686, 0.3313, 0.5944], ["Si", 0.3288, 0.6586, 0.5945], ["Si", 0.3351, 0.1657, 0.5932], ["Si", 0.504, 0.4995, 0.5959], ["Si", 0.6668, 0.8408, 0.5955], ["Si", 0.4966, 0.9942, 0.5925], ["Si", 0.671, 0.3254, 0.5954], ["Si", 0.8312, 0.6684, 0.5945], ["Si", 0.842, 0.1718, 0.593], ["C", 0.1676, 0.6639, 0.5791], ["C", 0.3318, 0.9973, 0.5804], ["C", 0.1693, 0.1654, 0.5801], ["C", 0.3381, 0.4974, 0.5812], ["C", 0.4987, 0.8291, 0.5806], ["C", 0.5055, 0.3329, 0.5823], ["C", 0.6663, 0.6707, 0.5822], ["C", 0.8398, 0.0013, 0.5825], ["C", 0.6677, 0.1612, 0.5803], ["C", 0.8327, 0.5002, 0.5822], ["C", 0.9973, 0.8324, 0.5808], ["C", 0.004, 0.336, 0.5795], ["Si", 0.1668, 0.6657, 0.5393], ["Si", 0.3328, 0.9991, 0.5395], ["Si", 0.1665, 0.166, 0.5395], ["Si", 0.3343, 0.4995, 0.5401], ["Si", 0.4996, 0.8317, 0.5397], ["Si", 0.5012, 0.3334, 0.5403], ["Si", 0.666, 0.6676, 0.5402], ["Si", 0.8349, 0.9999, 0.5402], ["Si", 0.6667, 0.1658, 0.5395], ["Si", 0.8332, 0.5, 0.5403], ["Si", 0.9991, 0.8331, 0.5397], ["Si", 0.0012, 0.3344, 0.5394], ["C", 0.1667, 0.5, 0.5261], ["C", 0.3333, 0.8333, 0.5261], ["C", 0.1667, 1.0, 0.5261], ["C", 0.3333, 0.3333, 0.5261], ["C", 0.5, 0.6667, 0.5261], ["C", 0.5, 0.1667, 0.5261], ["C", 0.6667, 0.5, 0.5261], ["C", 0.8333, 0.8333, 0.5261], ["C", 0.6667, 1.0, 0.5261], ["C", 0.8333, 0.3333, 0.5261], ["C", 0.0, 0.6667, 0.5261], ["C", 0.0, 0.1667, 0.5261], ["Si", 0.1667, 0.5, 0.4851], ["Si", 0.3333, 0.8333, 0.4851], ["Si", 0.1667, 1.0, 0.4851], ["Si", 0.3333, 0.3333, 0.4851], ["Si", 0.5, 0.6667, 0.4851], ["Si", 0.5, 0.1667, 0.4851], ["Si", 0.6667, 0.5, 0.4851], ["Si", 0.8333, 0.8333, 0.4851], ["Si", 0.6667, 1.0, 0.4851], ["Si", 0.8333, 0.3333, 0.4851], ["Si", 0.0, 0.6667, 0.4851], ["Si", 0.0, 0.1667, 0.4851], ["C", 0.1667, 0.6667, 0.4714], ["C", 0.3333, 0.0, 0.4714], ["C", 0.1667, 0.1667, 0.4714], ["C", 0.3333, 0.5, 0.4714], ["C", 0.5, 0.8333, 0.4714], ["C", 0.5, 0.3333, 0.4714], ["C", 0.6667, 0.6667, 0.4714], ["C", 0.8333, 0.0, 0.4714], ["C", 0.6667, 0.1667, 0.4714], ["C", 0.8333, 0.5, 0.4714], ["C", 0.0, 0.8333, 0.4714], ["C", 0.0, 0.3333, 0.4714], ["Si", 0.1667, 0.6667, 0.4304], ["Si", 0.3333, 0.0, 0.4304], ["Si", 0.1667, 0.1667, 0.4304], ["Si", 0.3333, 0.5, 0.4304], ["Si", 0.5, 0.8333, 0.4304], ["Si", 0.5, 0.3333, 0.4304], ["Si", 0.6667, 0.6667, 0.4304], ["Si", 0.8333, 0.0, 0.4304], ["Si", 0.6667, 0.1667, 0.4304], ["Si", 0.8333, 0.5, 0.4304], ["Si", 0.0, 0.8333, 0.4304], ["Si", 0.0, 0.3333, 0.4304], ["C", 1.0, 0.5, 0.4169], ["C", 0.1667, 0.8333, 0.4169], ["C", 0.0, 0.0, 0.4169], ["C", 0.1667, 0.3333, 0.4169], ["C", 0.3333, 0.6667, 0.4169], ["C", 0.3333, 0.1667, 0.4169], ["C", 0.5, 0.5, 0.4169], ["C", 0.6667, 0.8333, 0.4169], ["C", 0.5, 1.0, 0.4169], ["C", 0.6667, 0.3333, 0.4169], ["C", 0.8333, 0.6667, 0.4169], ["C", 0.8333, 0.1667, 0.4169], ["Si", 1.0, 0.5, 0.3759], ["Si", 0.1667, 0.8333, 0.3759], ["Si", 0.0, 0.0, 0.3759], ["Si", 0.1667, 0.3333, 0.3759], ["Si", 0.3333, 0.6667, 0.3759], ["Si", 0.3333, 0.1667, 0.3759], ["Si", 0.5, 0.5, 0.3759], ["Si", 0.6667, 0.8333, 0.3759], ["Si", 0.5, 1.0, 0.3759], ["Si", 0.6667, 0.3333, 0.3759], ["Si", 0.8333, 0.6667, 0.3759], ["Si", 0.8333, 0.1667, 0.3759], ["C", 0.1667, 0.6667, 0.3622], ["C", 0.3333, 0.0, 0.3622], ["C", 0.1667, 0.1667, 0.3622], ["C", 0.3333, 0.5, 0.3622], ["C", 0.5, 0.8333, 0.3622], ["C", 0.5, 0.3333, 0.3622], ["C", 0.6667, 0.6667, 0.3622], ["C", 0.8333, 0.0, 0.3622], ["C", 0.6667, 0.1667, 0.3622], ["C", 0.8333, 0.5, 0.3622], ["C", 0.0, 0.8333, 0.3622], ["C", 0.0, 0.3333, 0.3622], ["H", 0.1667, 0.6667, 0.339], ["H", 0.3333, 0.0, 0.339], ["H", 0.1667, 0.1667, 0.339], ["H", 0.3333, 0.5, 0.339], ["H", 0.5, 0.8333, 0.339], ["H", 0.5, 0.3333, 0.339], ["H", 0.6667, 0.6667, 0.339], ["H", 0.8333, 0.0, 0.339], ["H", 0.6667, 0.1667, 0.339], ["H", 0.8333, 0.5, 0.339], ["H", 0.0, 0.8333, 0.339], ["H", 0.0, 0.3333, 0.339], ["Si", 0.9948, 0.4971, 0.9995], ["Si", 0.1636, 0.8324, 0.0007], ["Si", 0.9971, 0.9982, 0.0007], ["Si", 0.163, 0.3341, 0.998], ["Si", 0.3318, 0.6685, 0.9985], ["Si", 0.323, 0.16, 0.9998], ["Si", 0.4964, 0.499, 0.0067], ["Si", 0.6646, 0.8345, 0.999], ["Si", 0.4973, 0.002, 1.0], ["Si", 0.6675, 0.3333, 0.0003], ["Si", 0.833, 0.664, 0.0009], ["Si", 0.8358, 0.1671, 0.9965], ["C", 0.164, 0.6649, 0.0124], ["C", 0.331, 0.9991, 0.0143], ["C", 0.163, 0.1676, 0.0138], ["C", 0.3315, 0.5017, 0.0133], ["C", 0.4985, 0.8341, 0.0127], ["C", 0.4953, 0.3293, 0.0121], ["C", 0.6655, 0.6669, 0.0131], ["C", 0.8307, 0.9986, 0.0127], ["C", 0.6668, 0.1667, 0.0126], ["C", 0.8311, 0.4987, 0.015], ["C", 0.9965, 0.831, 0.0145], ["C", 0.9977, 0.3335, 0.013], ["Si", 0.1661, 0.6662, 0.054], ["Si", 0.3325, 0.9995, 0.0547], ["Si", 0.1653, 0.1665, 0.0543], ["Si", 0.3324, 0.5003, 0.0549], ["Si", 0.4998, 0.8339, 0.054], ["Si", 0.4987, 0.3316, 0.0549], ["Si", 0.6669, 0.6674, 0.0551], ["Si", 0.8329, 0.0004, 0.0539], ["Si", 0.6679, 0.1669, 0.0538], ["Si", 0.8338, 0.4994, 0.055], ["Si", 0.9995, 0.8326, 0.0548], ["Si", 0.999, 0.3327, 0.0537], ["C", 0.1667, 0.5, 0.0681], ["C", 0.3333, 0.8333, 0.0681], ["C", 0.1667, 1.0, 0.0681], ["C", 0.3333, 0.3333, 0.0681], ["C", 0.5, 0.6667, 0.0681], ["C", 0.5, 0.1667, 0.0681], ["C", 0.6667, 0.5, 0.0681], ["C", 0.8333, 0.8333, 0.0681], ["C", 0.6667, 1.0, 0.0681], ["C", 0.8333, 0.3333, 0.0681], ["C", 0.0, 0.6667, 0.0681], ["C", 0.0, 0.1667, 0.0681], ["Si", 0.1667, 0.5, 0.1092], ["Si", 0.3333, 0.8333, 0.1092], ["Si", 0.1667, 1.0, 0.1092], ["Si", 0.3333, 0.3333, 0.1092], ["Si", 0.5, 0.6667, 0.1092], ["Si", 0.5, 0.1667, 0.1092], ["Si", 0.6667, 0.5, 0.1092], ["Si", 0.8333, 0.8333, 0.1092], ["Si", 0.6667, 1.0, 0.1092], ["Si", 0.8333, 0.3333, 0.1092], ["Si", 0.0, 0.6667, 0.1092], ["Si", 0.0, 0.1667, 0.1092], ["C", 0.1667, 0.6667, 0.1229], ["C", 0.3333, 0.0, 0.1229], ["C", 0.1667, 0.1667, 0.1229], ["C", 0.3333, 0.5, 0.1229], ["C", 0.5, 0.8333, 0.1229], ["C", 0.5, 0.3333, 0.1229], ["C", 0.6667, 0.6667, 0.1229], ["C", 0.8333, 0.0, 0.1229], ["C", 0.6667, 0.1667, 0.1229], ["C", 0.8333, 0.5, 0.1229], ["C", 0.0, 0.8333, 0.1229], ["C", 0.0, 0.3333, 0.1229], ["Si", 0.1667, 0.6667, 0.1638], ["Si", 0.3333, 0.0, 0.1638], ["Si", 0.1667, 0.1667, 0.1638], ["Si", 0.3333, 0.5, 0.1638], ["Si", 0.5, 0.8333, 0.1638], ["Si", 0.5, 0.3333, 0.1638], ["Si", 0.6667, 0.6667, 0.1638], ["Si", 0.8333, 0.0, 0.1638], ["Si", 0.6667, 0.1667, 0.1638], ["Si", 0.8333, 0.5, 0.1638], ["Si", 0.0, 0.8333, 0.1638], ["Si", 0.0, 0.3333, 0.1638], ["C", 1.0, 0.5, 0.1773], ["C", 0.1667, 0.8333, 0.1773], ["C", 0.0, 0.0, 0.1773], ["C", 0.1667, 0.3333, 0.1773], ["C", 0.3333, 0.6667, 0.1773], ["C", 0.3333, 0.1667, 0.1773], ["C", 0.5, 0.5, 0.1773], ["C", 0.6667, 0.8333, 0.1773], ["C", 0.5, 1.0, 0.1773], ["C", 0.6667, 0.3333, 0.1773], ["C", 0.8333, 0.6667, 0.1773], ["C", 0.8333, 0.1667, 0.1773], ["Si", 1.0, 0.5, 0.2184], ["Si", 0.1667, 0.8333, 0.2184], ["Si", 0.0, 0.0, 0.2184], ["Si", 0.1667, 0.3333, 0.2184], ["Si", 0.3333, 0.6667, 0.2184], ["Si", 0.3333, 0.1667, 0.2184], ["Si", 0.5, 0.5, 0.2184], ["Si", 0.6667, 0.8333, 0.2184], ["Si", 0.5, 1.0, 0.2184], ["Si", 0.6667, 0.3333, 0.2184], ["Si", 0.8333, 0.6667, 0.2184], ["Si", 0.8333, 0.1667, 0.2184], ["C", 0.1667, 0.6667, 0.2321], ["C", 0.3333, 0.0, 0.2321], ["C", 0.1667, 0.1667, 0.2321], ["C", 0.3333, 0.5, 0.2321], ["C", 0.5, 0.8333, 0.2321], ["C", 0.5, 0.3333, 0.2321], ["C", 0.6667, 0.6667, 0.2321], ["C", 0.8333, 0.0, 0.2321], ["C", 0.6667, 0.1667, 0.2321], ["C", 0.8333, 0.5, 0.2321], ["C", 0.0, 0.8333, 0.2321], ["C", 0.0, 0.3333, 0.2321], ["H", 0.1667, 0.6667, 0.2553], ["H", 0.3333, 0.0, 0.2553], ["H", 0.1667, 0.1667, 0.2553], ["H", 0.3333, 0.5, 0.2553], ["H", 0.5, 0.8333, 0.2553], ["H", 0.5, 0.3333, 0.2553], ["H", 0.6667, 0.6667, 0.2553], ["H", 0.8333, 0.0, 0.2553], ["H", 0.6667, 0.1667, 0.2553], ["H", 0.8333, 0.5, 0.2553], ["H", 0.0, 0.8333, 0.2553], ["H", 0.0, 0.3333, 0.2553], ["O", 0.1397, 0.8043, 0.6272], ["Si", 0.2042, 0.2904, 0.7033], ["O", 0.5142, 0.1554, 0.81], ["O", 0.9369, 0.1082, 0.8046], ["O", 0.8479, 0.1664, 0.9622], ["Si", 0.9094, 0.3266, 0.8642], ["Mg", 0.4404, 0.7186, 0.7607], ["O", 0.7597, 0.2186, 0.8451], ["O", 0.8075, 0.5022, 0.9176], ["O", 0.6644, 0.8231, 0.9638], ["Mg", 0.6159, 0.025, 0.7714], ["Si", 0.0385, 0.7267, 0.7961], ["Si", 0.1486, 0.1102, 0.8983], ["O", 0.0775, 0.5995, 0.7991], ["O", 0.2107, 0.8952, 0.722], ["Mg", 0.8753, 0.8691, 0.6611], ["Mg", 0.7434, 0.3752, 0.7038], ["O", 0.6703, 0.8744, 0.6323], ["Mg", 0.0945, 0.3649, 0.9271], ["O", 0.4296, 0.9108, 0.7568], ["Si", 0.3344, 0.6796, 0.9279], ["O", 0.2381, 0.9787, 0.6698], ["O", 0.7557, 0.2059, 0.7902], ["O", 0.3098, 0.6466, 0.6293], ["O", 0.3774, 0.0576, 0.8629], ["O", 0.0054, 0.4998, 0.6295], ["O", 0.9736, 0.7847, 0.6831], ["O", 0.2303, 0.67, 0.7416], ["O", 0.3859, 0.5289, 0.7754], ["O", 0.8083, 0.9225, 0.7069], ["Si", 0.6906, 0.26, 0.8177], ["O", 0.9675, 0.4981, 0.9638], ["O", 0.3298, 0.164, 0.6285], ["O", 0.9047, 0.2688, 0.8964], ["O", 0.1745, 0.355, 0.9643], ["O", 0.3524, 0.8388, 0.9206], ["O", 0.4931, 0.6941, 0.9194], ["Si", 0.7615, 0.4807, 0.8838], ["O", 0.6245, 0.628, 0.8073], ["Mg", 0.8557, 0.1035, 0.9223], ["Mg", 0.0416, 0.512, 0.7578], ["O", 0.6166, 0.8511, 0.7886], ["O", 0.0093, 0.7879, 0.8258], ["O", 0.6752, 0.0907, 0.6679], ["Mg", 0.085, 0.1759, 0.8348], ["O", 0.4896, 0.0088, 0.9652], ["Si", 0.2613, 0.836, 0.7492], ["O", 0.9368, 0.9369, 0.7568], ["O", 0.3722, 0.1864, 0.7671], ["O", 0.8719, 0.358, 0.6758], ["Si", 0.6687, 0.5763, 0.6538], ["Si", 0.4578, 0.2919, 0.7404], ["O", 0.1963, 0.1918, 0.6758], ["Mg", 0.7863, 0.6069, 0.8286], ["Si", 0.6792, 0.7481, 0.7104], ["Si", 0.3821, 0.1899, 0.8028], ["O", 0.893, 0.4725, 0.8667], ["O", 0.4135, 0.6798, 0.828], ["Mg", 0.1976, 0.5397, 0.8232], ["O", 0.7691, 0.6252, 0.8703], ["Mg", 0.3307, 0.6615, 0.7015], ["O", 0.0593, 0.0296, 0.8677], ["O", 0.5311, 0.5075, 0.6321], ["Mg", 0.8429, 0.9046, 0.7942], ["Si", 0.7777, 0.2458, 0.6508], ["O", 0.8535, 0.4913, 0.7393], ["Mg", 0.1841, 0.9601, 0.8468], ["Si", 0.4481, 0.1853, 0.8859], ["Si", 0.2009, 0.0882, 0.6515], ["Si", 0.9061, 0.2024, 0.7815], ["Si", 0.8228, 0.4998, 0.9516], ["O", 0.0678, 0.1765, 0.9153], ["O", 0.681, 0.3573, 0.9651], ["O", 0.3313, 0.6711, 0.9637], ["Si", 0.497, 0.4915, 0.7894], ["O", 0.3193, 0.2273, 0.8921], ["O", 0.8727, 0.6669, 0.7804], ["O", 0.1616, 0.7002, 0.6812], ["O", 0.435, 0.358, 0.8114], ["O", 0.8221, 0.0982, 0.7516], ["O", 0.8268, 0.6436, 0.9655], ["Mg", 0.8286, 0.8341, 0.8737], ["O", 0.297, 0.1331, 0.9646], ["O", 0.7361, 0.4233, 0.8138], ["O", 0.8156, 0.6772, 0.6318], ["O", 0.0114, 0.9883, 0.9655], ["O", 0.8546, 0.1884, 0.6282], ["O", 0.4591, 0.8229, 0.6739], ["O", 0.5886, 0.4544, 0.7621], ["O", 0.5259, 0.7169, 0.7225], ["O", 0.2056, 0.5518, 0.9118], ["O", 0.1464, 0.9782, 0.9174], ["O", 0.0417, 0.3507, 0.7735], ["Si", 0.5804, 0.7558, 0.8194], ["O", 0.672, 0.7032, 0.6755], ["Mg", 0.1517, 0.4638, 0.6511], ["O", 0.7881, 0.8811, 0.9112], ["Si", 0.773, 0.571, 0.7529], ["O", 0.1658, 0.3239, 0.6286], ["O", 0.7236, 0.4927, 0.6733], ["O", 0.224, 0.1035, 0.8169], ["O", 0.1658, 0.8454, 0.7758], ["O", 0.6855, 0.3018, 0.6306], ["Si", 0.4865, 0.9932, 0.9304], ["Mg", 0.2955, 0.8061, 0.6481], ["Mg", 0.9485, 0.597, 0.6592], ["O", 0.4823, 0.97, 0.6283], ["O", 0.1582, 0.8482, 0.9654], ["O", 0.489, 0.1296, 0.9157], ["O", 0.6308, 0.9812, 0.9227], ["O", 0.0554, 0.3555, 0.8451], ["O", 0.3479, 0.328, 0.7229], ["Si", 0.6429, 0.8329, 0.9291], ["O", 0.5625, 0.2616, 0.7222], ["O", 0.7434, 0.665, 0.7294], ["Si", 0.1393, 0.8379, 0.6905], ["O", 0.6006, 0.3381, 0.8784], ["Si", 0.153, 0.9875, 0.9521], ["Si", 0.5785, 0.935, 0.6524], ["Si", 0.9153, 0.0327, 0.7337], ["O", 0.73, 0.8436, 0.8378], ["O", 0.0375, 0.0063, 0.6333], ["O", 0.2178, 0.4423, 0.6923], ["O", 0.0527, 0.1768, 0.72]]}, "definitions": "The barrier for holes is the channel's valence edge less the insulator's, and that for electrons is the insulator's conduction edge less the channel's. By our own rule, the glass's valence edge passes over one filled level for every 20 anions, which in oxides usually puts it 0.2 to 0.7 eV under the highest, and with nitrogen can put it further. Its conduction edge passes over up to as many empty levels that are spread over fewer than ten atoms.", "run_times": ["r²SCAN and HSE06 on the channel's crystal (8 atoms): 8 s on 16 vCPUs (Intel Xeon).", "melt, quench and vibrations of the glass with PET-MAD, 6 runs (117 atoms): 1,470 to 2,475 s each on 4 vCPUs (AMD EPYC, Intel Xeon).", "r²SCAN relaxation of the glass in the DFT code, 6 runs (117 atoms): 83 to 596 s each on 16 vCPUs (AMD EPYC, Intel Xeon).", "levels of the glass in the DFT code, once with HSE06 and twice with dielectric-dependent PBE0, 6 runs (117 atoms): 192 to 571 s each on 16 vCPUs (AMD EPYC, Intel Xeon).", "melt and quench of the insulator on the channel with PET-MAD, 10 runs (292 atoms): 843 to 2,127 s each on 16 vCPUs (AMD EPYC, Intel Xeon).", "r²SCAN relaxation of the stack in the DFT code, 10 runs (388 atoms): 171 to 499 s each on 16 vCPUs (Intel Xeon)."]}